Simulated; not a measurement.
{"formula": "Mg3MnBr8", "space_group": "R-3m", "property": "magnetic ground state among collinear orders", "method": {"name": "r²SCAN+U+rVV10 (U = 1.7 eV on Mn)", "program": "dft", "known_error": "On oxides and halides with a U in our tests, it told rightly whether a magnet has a net moment or is an antiferromagnet in 158 of 184, missed measured ordered moments by 0.3 μB on average, and gave an order to 10 of 11 that really have none. Its competing phases and elements may have used any of our builds. Put on one zero, their energies agreed within 0.13 meV per atom in nine of ten, but about one magnetic run in fifty ended in another state."}, "notes": ["The moments are spins alone, and a site's is that within a sphere whose radius is about 0.4 of its atom's shortest bond.", "In our tests on five chlorides and bromides, the gap in r²SCAN with a U was up to 1.5 eV too narrow."], "caution": "Some of these results are doubtful; see the notes after them.", "structure": {"cell": {"a": 7.673, "c": 18.827}, "sites": [["Mg", "9d", 0.5, 0, 0.5], ["Mn", "3b", 0, 0, 0.5], ["Br", "6c", 0, 0, 0.2462], ["Br", "18h", 0.1655, 0.8345, 0.0867]], "relaxed_in": "r²SCAN+U+rVV10 (U = 1.7 eV on Mn)", "starting_structure": "a calculated one from the Alexandria database"}, "values": {"magnetic_order": "antiferromagnetic", "kind_of_order_is_decided_in_this_method": true, "net_moment_μB_per_formula_unit": 0.0, "site_moments_μB": {"Mn": [4.56, -4.56]}, "list_of_orders": [{"order": "the ground state's order (spins opposed in 2/3 of the Mn–Mn pairs at 7.68 Å)", "energy_meV_per_magnetic_atom": -1.5}, {"order": "spins opposed in half of the Mn–Mn pairs at 7.68 Å", "energy_meV_per_magnetic_atom": -1.3}, {"order": "parallel spins", "energy_meV_per_magnetic_atom": 0}]}, "ground_state": {"method": "r²SCAN+U+rVV10", "program": "dft", "energy_above_hull_meV_per_atom": 1}, "notes_on_the_results": {"notes": ["By their coarse meshes of k-points, the list's energies can be several meV off.", "The crystal's relaxation began in space group C2/m with 12 atoms in the primitive cell, and ended within 0.03 Å of the higher symmetry of space group R-3m.", "Spins are opposed in 2/3 of the Mn–Mn pairs at 7.68 Å and in none at 10.86 Å. The spins form alternating (1 −1 2) layers, 5.4 Å apart. With its spins parallel, the net moment is 5.00 μB per formula unit, which counts the spin outside the spheres too. The spins lie 7.7 Å or more apart and hardly couple, so they would be paramagnetic at all but the lowest temperatures.", "This is the lowest state found from eight collinear starts. The list's distances and energies, per Mn, are from rougher runs with fewer k-points, on the structure relaxed from parallel spins. With the two compared states relaxed and with the full k-points, this state lies 1.5 meV per Mn below parallel spins."]}}